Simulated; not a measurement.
{"material": "amorphous AlNbO₄ on GaN", "family": "amorphous insulators on GaN and silicon carbide", "design": {"channel": "GaN", "host": "Nb", "guest": "Al", "share": 0.5, "nitrogen": 0}, "what": "one cell of amorphous AlNbO₄", "formula": "Al18Nb18O72", "method": "Quenched from the melt with the learned potential PET-MAD, which also gave the vibrations, and relaxed with its cell in r²SCAN (our DFT code). The gap with vibrations is from one snapshot, so its difference from the gap at rest is noisy. A gap is at Γ. It passes over one filled level for every 20 anions, and up to as many empty ones that are spread over fewer than ten atoms. The number of empty levels that are passed over is 1 in r²SCAN, 1 in HSE06, and in dielectric-dependent PBE0 1 at rest and 4 in the snapshot. So those four gaps may not all end on the same level. With 1 empty level passed over in each, and the same filled ones, the gaps would be 3.88, 4.97, 6.37 and 5.99 eV. Our DFT code is version 0.2.0, and VASP is version 6.6.1, in our patched build r10. PET-MAD gives forces in two ways, as the gradient of its energy and by a quicker direct prediction, which needn't agree with it. This cell was quenched with the gradient, and the glasses in the method's own check against measurements with the direct forces. The optical permittivity is from r²SCAN in VASP.", "check_against_measurements": {"summary": "Barriers for holes were compared with 18 photoemission values from three groups, mostly of simple oxides on GaN. A change of insulator within one group's values was 0.63 eV off, against 1.03 eV for predicting no change, but among the metal oxides alone it was hardly better than predicting no change. Barriers for electrons failed the same check (1.6 eV off, no better than no change), and oxynitrides, the interface's own dipole and the other properties are unchecked.", "properties": {"barrier for holes": {"bar": "missed, with an error in a change of 0.63 eV, where 0.5 was allowed and predicting no change gives 1.03", "least_change_taken_as_resolved": "0.65 eV"}}, "failed": {"barrier for electrons": "an error in a change of 1.63 eV, against a bar of 0.50 and 1.60 for predicting no change"}}, "known_limit": "Against 12 measured cases on GaN and SiC, ten of this method's conduction edges were within about 0.8 eV, as often high as low. MgO's was about 3 eV too low, and that of an oxide of Al and Ti 1.5 eV too high. So a change in the barrier for electrons between insulators was no better than predicting none.", "caveats": ["By our own rule, a cell is partly crystallised if its cations' strongest Bragg peak is over half a perfect crystal's. Glassy ones have 0.15 to 0.4 of it, and some lie between.", "The hybrid's gaps of these glasses can miss those of real films by about 2 eV either way. Silica's is 9.9 eV against a measured 8.9 (Afanas'ev and Stesmans, 2000), and MgO's barriers on GaN are 2.3 eV for holes and 0.1 for electrons, against a measured 1.2 and 2.8 (Supardan and colleagues, 2019)."], "quench_ps": 13.8, "partly_crystallised": false, "density_g_cm3": 3.321, "optical_permittivity_zz": 3.154, "gap_ev": {"r2scan": 3.884, "hse06": 4.969, "dielectric_dependent_pbe0": 6.373, "dielectric_dependent_pbe0_with_vibrations": 6.173}, "cations": {"Al": {"anions_around": 4.278, "median_bond_angstrom": 1.781}, "Nb": {"anions_around": 4.778, "median_bond_angstrom": 1.877}}, "largest_force_left_ev_angstrom": 0.015, "structure_from_learned_potential": {"lattice_angstrom": [[11.841, 0.0, 0.0], [0.0, 11.841, 0.0], [0.0, 0.0, 11.841]], "sites_fractional": [["Nb", 0.3864, 0.0743, 0.6971], ["Al", 0.6253, 0.1166, 0.5228], ["Nb", 0.3452, 0.537, 0.9376], ["O", 0.0751, 0.5591, 0.1158], ["Al", 0.0722, 0.4564, 0.0047], ["O", 0.6432, 0.8734, 0.523], ["Al", 0.562, 0.875, 0.397], ["O", 0.2834, 0.0001, 0.6101], ["O", 0.6928, 0.6003, 0.9609], ["O", 0.0353, 0.008, 0.1761], ["O", 0.2532, 0.8525, 0.9306], ["Nb", 0.3007, 0.2684, 0.034], ["O", 0.1808, 0.5911, 0.6012], ["O", 0.3381, 0.5825, 0.4124], ["O", 0.1234, 0.8251, 0.7424], ["O", 0.9227, 0.4501, 0.5789], ["O", 0.428, 0.3238, 0.3603], ["O", 0.8091, 0.8437, 0.6774], ["Al", 0.4032, 0.7185, 0.4706], ["Nb", 0.2978, 0.2143, 0.3291], ["Al", 0.1107, 0.8501, 0.8856], ["Al", 0.0979, 0.3191, 0.3882], ["O", 0.338, 0.0897, 0.4096], ["O", 0.1046, 0.4021, 0.7286], ["Nb", 0.0151, 0.1111, 0.8338], ["O", 0.2685, 0.9702, 0.1323], ["O", 0.389, 0.6008, 0.8047], ["Al", 0.3082, 0.5373, 0.5543], ["Nb", 0.9006, 0.0706, 0.2336], ["O", 0.2341, 0.3763, 0.3631], ["O", 0.1903, 0.7494, 0.1729], ["O", 0.6153, 0.7013, 0.1646], ["O", 0.0309, 0.7822, 0.4992], ["O", 0.5227, 0.49, 0.2957], ["O", 0.1597, 0.3269, 0.0284], ["Nb", 0.7138, 0.9997, 0.9879], ["O", 0.96, 0.2464, 0.9029], ["Nb", 0.8694, 0.4888, 0.4352], ["O", 0.7314, 0.3425, 0.9626], ["Nb", 0.8619, 0.2712, 0.0274], ["Nb", 0.5977, 0.3336, 0.3488], ["O", 0.0035, 0.8034, 0.2538], ["O", 0.616, 0.2583, 0.4838], ["O", 0.8844, 0.0553, 0.386], ["O", 0.8693, 0.2168, 0.185], ["Nb", 0.3459, 0.9612, 0.9794], ["Nb", 0.1977, 0.3006, 0.6575], ["O", 0.9859, 0.5014, 0.8896], ["O", 0.9271, 0.6138, 0.3582], ["O", 0.8562, 0.6701, 0.1154], ["O", 0.5542, 0.9178, 0.25], ["Nb", 0.1543, 0.9036, 0.2192], ["O", 0.5523, 0.7146, 0.4043], ["O", 0.8204, 0.8334, 0.4245], ["O", 0.603, 0.0668, 0.0753], ["O", 0.6172, 0.2121, 0.2532], ["O", 0.4174, 0.7206, 0.2349], ["O", 0.9721, 0.3867, 0.368], ["O", 0.3476, 0.2164, 0.1768], ["O", 0.2652, 0.7862, 0.5294], ["O", 0.5711, 0.4807, 0.7832], ["Al", 0.3046, 0.6519, 0.1644], ["O", 0.9953, 0.6488, 0.6982], ["O", 0.8061, 0.4888, 0.7625], ["Al", 0.6265, 0.055, 0.2313], ["Nb", 0.6993, 0.4757, 0.87], ["Al", 0.7761, 0.9704, 0.456], ["O", 0.1233, 0.2673, 0.5274], ["O", 0.7327, 0.4238, 0.369], ["O", 0.6435, 0.034, 0.3927], ["O", 0.3111, 0.5079, 0.1863], ["O", 0.3341, 0.2179, 0.7203], ["O", 0.9481, 0.386, 0.0698], ["Al", 0.3588, 0.4628, 0.3184], ["Nb", 0.9728, 0.5052, 0.7332], ["Al", 0.5064, 0.6017, 0.7144], ["O", 0.909, 0.0516, 0.7425], ["O", 0.428, 0.6227, 0.5915], ["O", 0.8434, 0.0926, 0.9993], ["O", 0.7802, 0.6182, 0.5242], ["O", 0.3085, 0.3991, 0.6006], ["O", 0.0734, 0.9916, 0.9136], ["O", 0.395, 0.3791, 0.9681], ["O", 0.4659, 0.8793, 0.034], ["O", 0.4242, 0.8726, 0.4455], ["O", 0.7233, 0.845, 0.0147], ["Al", 0.2976, 0.943, 0.4722], ["Al", 0.5089, 0.8123, 0.1564], ["Al", 0.7808, 0.9866, 0.7113], ["Nb", 0.7222, 0.7481, 0.5876], ["O", 0.7672, 0.9996, 0.1961], ["O", 0.7496, 0.0561, 0.5815], ["O", 0.517, 0.0846, 0.615], ["O", 0.6194, 0.6933, 0.6938], ["O", 0.1959, 0.521, 0.9318], ["O", 0.6938, 0.0069, 0.8314], ["Al", 0.7248, 0.7048, 0.0625], ["Al", 0.5412, 0.6346, 0.2804], ["O", 0.0368, 0.7719, 0.9881], ["O", 0.3016, 0.13, 0.9656], ["Al", 0.9403, 0.7594, 0.3851], ["O", 0.1412, 0.1954, 0.312], ["Nb", 0.0089, 0.6966, 0.122], ["Nb", 0.1299, 0.7396, 0.6094], ["O", 0.3707, 0.6571, 0.03], ["O", 0.4137, 0.9968, 0.8334], ["O", 0.1265, 0.1664, 0.7445], ["O", 0.1935, 0.927, 0.3632]]}, "structure_after_r2scan": {"lattice_angstrom": [[11.994, 0.306, 0.23], [0.306, 11.377, 0.196], [0.23, 0.196, 12.143]], "sites_fractional": [["Nb", 0.3771, 0.0559, 0.692], ["Al", 0.6128, 0.1083, 0.5215], ["Nb", 0.3498, 0.5437, 0.9159], ["O", 0.0731, 0.5501, 0.1193], ["Al", 0.0724, 0.4682, 0.9955], ["O", 0.624, 0.845, 0.5327], ["Al", 0.568, 0.8714, 0.3978], ["O", 0.2744, 0.0075, 0.5984], ["O", 0.7054, 0.6157, 0.9669], ["O", 0.0388, 0.0116, 0.1763], ["O", 0.2451, 0.8359, 0.9443], ["Nb", 0.2918, 0.2633, 0.0237], ["O", 0.1991, 0.5898, 0.6186], ["O", 0.3462, 0.5784, 0.4225], ["O", 0.1208, 0.8136, 0.7531], ["O", 0.9168, 0.4315, 0.5894], ["O", 0.4227, 0.3292, 0.3485], ["O", 0.8013, 0.8431, 0.6888], ["Al", 0.4137, 0.714, 0.4708], ["Nb", 0.3028, 0.2158, 0.3183], ["Al", 0.1085, 0.8419, 0.8932], ["Al", 0.0951, 0.3045, 0.3952], ["O", 0.3472, 0.0871, 0.3994], ["O", 0.1036, 0.4009, 0.719], ["Nb", 0.9995, 0.1125, 0.8305], ["O", 0.2694, 0.9645, 0.1298], ["O", 0.367, 0.6404, 0.7913], ["Al", 0.3233, 0.5293, 0.5637], ["Nb", 0.9037, 0.0804, 0.2308], ["O", 0.2219, 0.3742, 0.3676], ["O", 0.1925, 0.7446, 0.1679], ["O", 0.6228, 0.7155, 0.161], ["O", 0.047, 0.7861, 0.5014], ["O", 0.552, 0.4858, 0.2762], ["O", 0.1495, 0.3253, 0.0184], ["Nb", 0.7213, 0.013, 0.977], ["O", 0.9504, 0.2666, 0.8835], ["Nb", 0.8656, 0.478, 0.4509], ["O", 0.719, 0.3584, 0.9618], ["Nb", 0.8581, 0.2886, 0.0128], ["Nb", 0.6009, 0.3376, 0.3485], ["O", 0.0108, 0.8003, 0.2676], ["O", 0.5908, 0.2548, 0.4838], ["O", 0.8875, 0.0761, 0.382], ["O", 0.8702, 0.2264, 0.1649], ["Nb", 0.3394, 0.9487, 0.9734], ["Nb", 0.1945, 0.2885, 0.6526], ["O", 0.9991, 0.5212, 0.8769], ["O", 0.9318, 0.6085, 0.3825], ["O", 0.8597, 0.6737, 0.1344], ["O", 0.5559, 0.9272, 0.2522], ["Nb", 0.1594, 0.9017, 0.2221], ["O", 0.5516, 0.7084, 0.3894], ["O", 0.8304, 0.8388, 0.4451], ["O", 0.6176, 0.0748, 0.0776], ["O", 0.6304, 0.2119, 0.2574], ["O", 0.4215, 0.7251, 0.2201], ["O", 0.9657, 0.3697, 0.3784], ["O", 0.3429, 0.2178, 0.1639], ["O", 0.2731, 0.7867, 0.5348], ["O", 0.5382, 0.501, 0.8225], ["Al", 0.3167, 0.6529, 0.1532], ["O", 0.9899, 0.6454, 0.674], ["O", 0.7987, 0.4957, 0.7713], ["Al", 0.6366, 0.0564, 0.2289], ["Nb", 0.6859, 0.4982, 0.8744], ["Al", 0.7911, 0.9851, 0.4533], ["O", 0.1238, 0.2509, 0.5298], ["O", 0.7341, 0.4101, 0.3899], ["O", 0.6496, 0.0203, 0.3983], ["O", 0.312, 0.5112, 0.1984], ["O", 0.326, 0.2034, 0.7286], ["O", 0.9348, 0.4094, 0.0463], ["Al", 0.3354, 0.4634, 0.3293], ["Nb", 0.9658, 0.5039, 0.7313], ["Al", 0.4966, 0.6175, 0.7223], ["O", 0.9015, 0.0553, 0.738], ["O", 0.444, 0.6118, 0.5903], ["O", 0.8491, 0.1024, 0.9806], ["O", 0.7703, 0.6089, 0.5356], ["O", 0.3097, 0.3819, 0.593], ["O", 0.0642, 0.9903, 0.9122], ["O", 0.381, 0.3711, 0.9509], ["O", 0.4714, 0.8875, 0.0308], ["O", 0.4285, 0.8718, 0.4439], ["O", 0.7465, 0.8552, 0.0084], ["Al", 0.2986, 0.9431, 0.4668], ["Al", 0.512, 0.829, 0.1567], ["Al", 0.7763, 0.9931, 0.7102], ["Nb", 0.7205, 0.7439, 0.6055], ["O", 0.78, 0.0002, 0.203], ["O", 0.7425, 0.0558, 0.5781], ["O", 0.5103, 0.0635, 0.614], ["O", 0.622, 0.6853, 0.7186], ["O", 0.2023, 0.5344, 0.937], ["O", 0.6883, 0.0252, 0.8279], ["Al", 0.7383, 0.7139, 0.0682], ["Al", 0.5462, 0.6358, 0.2668], ["O", 0.0313, 0.7702, 0.9997], ["O", 0.3004, 0.1188, 0.9577], ["Al", 0.9513, 0.758, 0.4016], ["O", 0.1498, 0.1885, 0.3113], ["Nb", 0.0108, 0.6964, 0.1355], ["Nb", 0.1379, 0.7409, 0.6158], ["O", 0.3881, 0.6394, 0.0231], ["O", 0.3948, 0.9625, 0.821], ["O", 0.116, 0.1594, 0.7438], ["O", 0.2031, 0.9227, 0.3593]]}, "run_times": ["r²SCAN and HSE06 on the channel's crystal in our DFT code (4 atoms): 11 s on 16 vCPUs (Intel Xeon).", "melt and quench of the insulator on the channel with PET-MAD, 10 runs (291 atoms): 1,407 to 2,378 s each on 16 vCPUs (AMD EPYC).", "r²SCAN relaxation of the stack in our DFT code, 10 runs (381 atoms): 387 to 877 s each on 16 vCPUs (AMD EPYC, Intel Xeon).", "melt, quench and vibrations of the glass with PET-MAD, on its energy's gradient, 6 runs (108 atoms): 4,153 to 4,322 s each on 4 vCPUs (AMD EPYC).", "r²SCAN relaxation of the glass in our DFT code, 6 runs (108 atoms): 162 to 330 s each on 16 vCPUs (AMD EPYC, Intel Xeon).", "levels of the glass in our DFT code, once with HSE06 and twice with dielectric-dependent PBE0, 6 runs (108 atoms): 221 to 320 s each on 16 vCPUs (AMD EPYC, Intel Xeon)."]}